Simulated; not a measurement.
{"formula": "Ni2TiSn", "space_group": "Fm-3m", "property": "relaxed structure and ground state", "method": {"name": "r²SCAN+D3", "program": "dft", "in_general": "The crystal is relaxed with density functional theory in a plane-wave PAW code, using r²SCAN+D3, with spin. That is r²SCAN, a meta-GGA functional, with the D3(BJ) correction for dispersion forces. DFT starts from a learned potential's guess (PET-MAD or PET-OMat) where that lies near the starting structure, and from the starting structure too where the guess goes far. A few collinear magnetic orders are tried wherever a moment survives, and the relaxation keeps the starting symmetry unless such an order lowers it. All this is at 0 K, for perfectly ordered crystals, without zero-point energy, spin–orbit coupling or a Hubbard U. D3 adds an attraction between pairs of atoms, whose strength goes by their elements and their numbers of neighbours. It is used with Becke–Johnson damping and without its three-body term. D4 has one, but its pair terms differ too, since they depend on charges and have other fitted numbers. In the binding between layers, chains or molecules, that difference outweighed the triples in about half of 38 crystals that we compared. For some elements the pairs' strength can change abruptly with the number of neighbours, which put steps of up to 75 meV per atom in the energies of their measured crystals as we scaled the cells. Such steps turned up with Cr, Mn, Fe, Co, Ni, Ge, Mo, Tc, Ru, Pd, In, Sn, W, Re, Tl and Pb, though seldom with some of them.", "caveats": ["Grey tin, the reference for Sn, really lies about 0.02 eV per atom below white tin, the metal (Mehl et al., arXiv:2010.07168), and r²SCAN makes that 0.13. So a metal's formation energy can be about 0.1 eV too high for each Sn atom, as our fit to measured intermetallics also finds, with a wide scatter. That changes its energy above competing phases only as far as elemental Sn is one of those competing phases."]}, "notes": ["Grey tin, the reference for Sn, really lies about 0.02 eV per atom below white tin, the metal (Mehl et al., arXiv:2010.07168), and r²SCAN makes that 0.13. So a metal's formation energy can be about 0.1 eV too high for each Sn atom, as our fit to measured intermetallics also finds, with a wide scatter. That changes its energy above competing phases only as far as elemental Sn is one of those competing phases.", "The dispersion term of r²SCAN+D3 can change abruptly with an atom's number of neighbours. As we scaled measured crystals' cells, this put steps of up to 15 meV per atom in the energies of some with Ni, and of up to 6 meV per atom in the energies of some with Sn. We didn't check this crystal or its elements' references for such a step. One could make its cell and energy wrong."], "values": {"volume_Å3_per_atom": 13.72, "density_g_per_cm3": 8.59, "formation_energy_eV_per_atom": -0.462, "band_gap_eV": 0.0, "magnetic_order": "none"}, "structure": {"cell": {"a": 6.033}, "sites": [["Ni", "8c", 0.25, 0.25, 0.25], ["Ti", "4a", 0, 0, 0], ["Sn", "4b", 0.5, 0.5, 0.5]], "relaxed_in": "r²SCAN+D3", "starting_structure": "a measured one from the Crystallography Open Database", "before_relaxation": {"space_group": "Fm-3m", "cell": {"a": 6.089}, "sites": [["Ni", "8c", 0.25, 0.25, 0.25], ["Ti", "4a", 0, 0, 0], ["Sn", "4b", 0.5, 0.5, 0.5]]}}, "measured": ["Measured at an unlisted temperature: a = 6.089 Å (Jeitschko, Metallurgical Transactions 1, 3159, 1970; COD 1538588). The relaxed volume is 2.7% smaller."], "notes_on_the_results": {"notes": ["Relaxed Ni₂TiSn: space group Fm-3m, 4 atoms in the primitive cell, 13.72 Å³ per atom, 8.59 g/cm³", "Neighbours: Ni has 4 Ti at 2.61 Å, 4 Sn at 2.61 Å and 6 Ni at 3.02 Å. Ti has 8 Ni at 2.61 Å and 6 Sn at 3.02 Å. Sn has 8 Ni at 2.61 Å and 6 Ti at 3.02 Å.", "Formation energy: −0.462 eV per atom, from ferromagnetic fcc Ni (space group Fm-3m), ω-Ti (space group P6/mmm; r²SCAN+D3 puts this form 22 meV per atom lower than hcp Ti) and grey Sn (space group Fd-3m).", "Magnetism: no moments. No lower state came from starting with parallel or opposed spins.", "Band gap (r²SCAN+D3): none, so it is a metal. The density of states at the Fermi level, averaged over about 0.1 eV, is 0.57 per eV per atom."]}, "run_times": {"this_calculation": ["r²SCAN+D3 single point, 7 runs: from 4 s (4 atoms, 8×8×8 k-mesh, light settings) to 7 s (8 atoms, 256 k-points, spin-polarised, light settings) on 4 vCPUs, summing to 37 s.", "r²SCAN+D3 relaxation, 2 runs (4 atoms): 6 s (9×9×9 k-mesh, 6 steps) and 10 s (16×16×16 k-mesh, 4 steps) on 4 vCPUs.", "r²SCAN+D3 single point with band energies (4 atoms, 9×9×9 k-mesh, bands at 145 k-points): 4 s on 4 vCPUs (AMD EPYC).", "s-dftd3, D3 dispersion energies at several volumes (4 atoms): 1 s on 4 vCPUs (Intel Xeon).", "Together these used 3.9 vCPU-minutes."]}}